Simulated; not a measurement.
{"formula": "Th2TlH4", "space_group": "I4/mcm", "property": "optical response and colour of a metal", "method": {"name": "r²SCAN", "program": "dft", "known_error": "In our tests on 21 metals, its reflectance near 633 nm missed the measured one by 4 percentage points in the median, but by 19 to 28 in copper, TiN and AuAl₂, and in an earlier test by 38 in VN."}, "notes": ["The spectrum is that of independent particles, without local fields or spin–orbit coupling. The free electrons' damping isn't calculated, but taken as 0.1 eV. The transitions between bands are smeared by 0.1 eV, and their lifetimes, which would smooth peaks and dips, are left out.", "A reflectance is a flat surface's at normal incidence, and the colour is that of its mirror reflection in daylight. They and ε are means over polarisations. The film is free-standing and has that mean ε, and the sunlight is AM1.5G. The sphere is far smaller than the wavelength, and a value for a range is a mean over photon energy.", "The lowest plasmon is taken as the first energy at which ε₁ rises through zero with an ε₂ under 2, or under 5 if that zero is sharp. The strongest peak of energy loss can lie far higher. Over 8 eV ε₁ often grazes zero, so the plasmon can be many eV wide, and another zero could have counted. Its energy hasn't been tested against measurement."], "structure": {"cell": {"a": 7.775, "c": 6.603}, "sites": [["Th", "8h", 0.16, 0.66, 0], ["Tl", "4a", 0, 0, 0.25], ["H", "16l", 0.1278, 0.6278, 0.3497]], "relaxed_in": "r²SCAN", "starting_structure": "a calculated one, made by putting other elements into a structure from the Materials Project or the Crystallography Open Database and relaxing it with the learned potential PET-OMat"}, "values": {"unscreened_plasma_energy_of_free_electrons_eV": 3.33, "least_unscreened_plasma_energy_over_polarisations_eV": 2.95, "polarisation_of_plasmon_and_onset": "along c", "lowest_plasmon_eV": 9.81, "interband_onset_eV": null, "reflectance_percent": {"450 nm": 48, "550 nm": 55, "633 nm": 56, "650 nm": 56}, "permittivity_at_633_nm": {"ε1": -0.85, "ε2": 22}, "interband_ε2": {"0.5 eV": 21, "0.75 eV": 20, "1 eV": 20, "1.25 eV": 22, "1.5 eV": 25, "2 eV": 21, "3 eV": 8.5, "5 eV": 11}, "plasmonic_quality_−ε1/ε2_at_633_nm": 0.04, "colour_CIELAB": {"L*": 79, "a*": -2, "b*": 6, "C*": 7}, "sunlight_absorbed_by_an_opaque_piece_percent": 47, "daylight_through_a_10_nm_film_percent": 24, "width_of_hyperbolic_range_eV": 0.0, "absorption_of_a_small_sphere_in_water_um2_per_um3": {"400 to 700 nm": 19, "700 to 1350 nm": 4.9}, "mean_interband_ε2_from_800_to_2500_nm": 21}, "ground_state": {"method": "r²SCAN", "program": "dft", "energy_above_hull_meV_per_atom": 0, "magnetic_order": "none"}, "notes_on_the_results": {"notes": ["The free electrons' plasma energy is 3.33 eV (2.9 across c and 4.0 along c). The plasmon is given for light polarised along c, where the crystal conducts best. That polarisation's ε₁ first rises through zero at 1.06 eV, but with an ε₂ of 15 that is too damped to count as a plasmon. The lowest zero that is sharp, or has little loss, is the plasmon at 9.81 eV.", "Up to 8 eV, the mean ε₂ of the transitions between bands has local peaks of 27 at 1.7 eV and 11 at 5.0 eV. For light polarised along c, the ε₂ of the transitions between bands is already over 1 at 0.3 eV, the lowest energy that is looked at, so no onset is given. A clear window, in which it stays under 1 just above the plasmon, is looked for only where the plasmon lies under 5 eV.", "At 633 nm, depending on the polarisation, it reflects 58% across c and 50% along c, a contrast of 8 points.", "The absorption of a small sphere of it in water has no strong, clear peak between 0.5 and 5 eV. The sphere's plasmon needs ε₁ near −3.5 and a small ε₂.", "From 2.29 eV to 3.57 eV, ε₁ is negative for one polarisation and positive for another, and that is the widest of several such stretches. But to count as hyperbolic it has to be larger in size than ε₂ in both, and no such range is 0.05 eV wide. Within that stretch it comes nearest at 3.03 eV, where ε is −2.9 + 8.5i across c and 2.6 + 7.7i along c."]}, "run_times": {"this_property": ["r²SCAN single point with independent-particle optics (14 atoms, 7×7×7 k-mesh, 152 bands, k·p interpolation between the k-points): 3.4 min on 4 vCPUs (Intel Xeon)."]}}